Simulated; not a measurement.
{"formula": "Na2LiAlH6", "space_group": "Fm-3m", "property": "shifts of the vibrations at Γ with pressure", "method": {"name": "harmonic modes at Γ, from force constants by perturbation theory in r²SCAN, in cells with 2% less and more volume, with the shape and atoms relaxed", "program": "The DFT code, with our own scripts for the modes and their slopes", "known_error": "In our tests on 14 insulators without moments, half of 62 measured slopes, all under 10 cm⁻¹ per GPa, were met within 0.4, and nine in ten within 1.1."}, "notes": ["A Grüneisen parameter is −d ln ν/d ln V, and a slope is that times the frequency over the bulk modulus, both at zero pressure and 0 K.", "A line whose frequency is imaginary or zero is given no shift.", "In our tests, two codes' Grüneisen parameters differed by up to 0.15 for lines above 170 cm⁻¹, and mostly by up to 0.4 for those from 90 to 150, and none under 90 was compared. For a line near 90 cm⁻¹ that pressure softens fast, they were −5.9 and −4.4.", "Polar modes are taken at their transverse frequencies.", "A negative frequency is an imaginary one.", "The remaining notes are on the crystal's structure and ground state.", "The gap in r²SCAN is typically 20 to 30% too narrow, by our tests."], "caution": "Some of these results are doubtful; see the notes after them.", "values": {"highest_mode_slope_cm-1_per_GPa": null, "highest_mode_gruneisen_parameter": null, "least_gruneisen_parameter_of_modes_from_50_cm-1": null, "modes": [{"frequency_cm-1": -291, "symmetry": "T1g", "allowed_in": "neither Raman nor infrared", "gruneisen_parameter": null, "slope_cm-1_per_GPa": null, "kinetic_energy_and_motion": "H 100%; turns AlH₆ groups"}, {"frequency_cm-1": 143, "symmetry": "T2g", "allowed_in": "Raman", "gruneisen_parameter": null, "slope_cm-1_per_GPa": null, "kinetic_energy_and_motion": "Na 100%"}, {"frequency_cm-1": 174, "symmetry": "T1u", "allowed_in": "infrared", "gruneisen_parameter": null, "slope_cm-1_per_GPa": null, "kinetic_energy_and_motion": "Na 46%, Al 39%"}, {"frequency_cm-1": 384, "symmetry": "T1u", "allowed_in": "infrared", "gruneisen_parameter": null, "slope_cm-1_per_GPa": null, "kinetic_energy_and_motion": "Li 86%"}, {"frequency_cm-1": 740, "symmetry": "T1u", "allowed_in": "infrared", "gruneisen_parameter": null, "slope_cm-1_per_GPa": null, "kinetic_energy_and_motion": "H 83%, Al 17%; bends AlH₆ groups"}, {"frequency_cm-1": 753, "symmetry": "T2u", "allowed_in": "neither Raman nor infrared", "gruneisen_parameter": null, "slope_cm-1_per_GPa": null, "kinetic_energy_and_motion": "H 100%; bends AlH₆ groups"}, {"frequency_cm-1": 978, "symmetry": "T2g", "allowed_in": "Raman", "gruneisen_parameter": null, "slope_cm-1_per_GPa": null, "kinetic_energy_and_motion": "H 100%; bends AlH₆ groups"}, {"frequency_cm-1": 1327, "symmetry": "Eg", "allowed_in": "Raman", "gruneisen_parameter": null, "slope_cm-1_per_GPa": null, "kinetic_energy_and_motion": "H 100%; stretches Al–H antisymmetrically"}, {"frequency_cm-1": 1471, "symmetry": "T1u", "allowed_in": "infrared", "gruneisen_parameter": null, "slope_cm-1_per_GPa": null, "kinetic_energy_and_motion": "H 98%; stretches Al–H antisymmetrically"}, {"frequency_cm-1": 1702, "symmetry": "A1g", "allowed_in": "Raman", "gruneisen_parameter": null, "slope_cm-1_per_GPa": null, "kinetic_energy_and_motion": "H 100%; stretches Al–H symmetrically"}], "bulk_modulus_GPa": 37}, "structure": {"cell": {"a": 7.29}, "sites": [["Na", "8c", 0.25, 0.25, 0.25], ["Li", "4a", 0, 0, 0], ["Al", "4b", 0.5, 0.5, 0.5], ["H", "24e", 0.2617, 0, 0]], "relaxed_in": "r²SCAN", "starting_structure": "a calculated one from the Materials Project"}, "ground_state": {"method": "r²SCAN", "program": "dft", "energy_above_hull_meV_per_atom": 0, "magnetic_order": "none"}, "notes_on_the_results": {"notes": ["Those differ slightly, which adds to the error of any difference between the runs, and can by itself fail a check.", "An imaginary frequency means that in r²SCAN the crystal would distort along that vibration. Moving the atoms along the vibration at 291i cm⁻¹ would lower the space group to I4/m, R-3 or C2/m, or further, depending on how its components are combined.", "No shift counts as a value, since the structure is unstable as calculated.", "Its harmonic spectrum, by frozen waves, has a mode of 291i cm⁻¹ at Γ, so the crystal may distort at 0 K, and all of this is for the undistorted structure."]}, "run_times": {"this_property": ["r²SCAN relaxation in a fixed cell, 3 runs (10 atoms, 7×7×7 k-mesh): from 5 s (1 step) to 8 s (3 steps) on 4 vCPUs (AMD EPYC), summing to 20 s.", "r²SCAN DFPT Γ-point phonons with their ground state, 2 runs (10 atoms, 5×5×5 k-mesh): 29 to 45 s each on 4 vCPUs (Intel Xeon).", "r²SCAN DFPT Γ-point phonons with their ground state (10 atoms, 5×5×5 k-mesh): 77 s on 4 vCPUs (Intel Xeon).", "Together these used 11 vCPU-minutes."]}}